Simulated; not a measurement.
{"formula": "La6PtAs2S3", "space_group": "C2/m", "property": "magnetic ground state among collinear orders", "method": {"name": "r²SCAN+rVV10", "program": "dft", "known_error": "On metals with no moment on V to Ni or in an f shell in our tests, it told rightly whether a magnet has a net moment or is an antiferromagnet in 4 of 7, gave moments to 7 of 18 that have no magnetic order, and made weak magnets' moments several times too large. Its competing phases and elements may have used any of our builds. Put on one zero, their energies agreed within 0.13 meV per atom in nine of ten, but about one magnetic run in fifty ended in another state."}, "notes": ["The moments are spins alone, and a site's is that within a sphere whose radius is about 0.4 of its atom's shortest bond.", "A label such as La3 counts that element's sites, in the structure's order.", "The values with spin–orbit coupling rest on a further run, with no atom moved and the spins started along c. All the others leave it out.", "The polarisation is averaged over about 0.1 eV."], "caution": "Some of these results are doubtful; see the notes after them.", "values": {"magnetic_order": "ferromagnetic", "kind_of_order_is_decided_in_this_method": false, "net_moment_μB_per_formula_unit": 0.44, "magnetisation_T": 0.016, "site_moments_μB": {"La3": 0.04}, "spin_polarisation_at_fermi_level_percent": 7, "with_spin_orbit": {"net_spin_moment_μB_per_formula_unit": 0.34}, "without_it_on_the_same_k_points": {"net_spin_moment_μB_per_formula_unit": 0.51}}, "structure": {"cell": {"a": 18.528, "b": 4.225, "c": 8.532, "beta": 102.96}, "sites": [["La", "4i", 0.1672, 0, 0.0831], ["La", "4i", 0.1663, 0, 0.5849], ["La", "4i", 0.4991, 0, 0.2469], ["Pt", "2a", 0, 0, 0], ["As", "4i", 0.3337, 0, 0.666], ["S", "2c", 0, 0, 0.5], ["S", "4i", 0.3316, 0, 0.1655]], "relaxed_in": "r²SCAN+rVV10", "starting_structure": "a calculated one from the Alexandria database"}, "ground_state": {"method": "r²SCAN+rVV10", "program": "dft", "energy_above_hull_meV_per_atom": 50}, "notes_on_the_results": {"notes": ["The magnetic order is undecided, since a rougher run with opposed spins, which are slight within the atomic spheres, ended near or below parallel spins and wasn't followed up. The values are for the lowest of the other states. The pairs that S bridges at over 140° are La–S–La at 5.99 Å (180°) and 6.04 Å (180°). DFT often gives a metal weak moments that the real one lacks, so this one's may not be real.", "No state is clearly lower than this one, of those found from seven collinear starts. One rougher run, whose opposed spins are slight within the atomic spheres, ended 0.8 meV per magnetic atom below parallel spins, and isn't counted among the other states. The atoms that count as magnetic here are 2/3 of the La."]}}